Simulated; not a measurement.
{"formula": "V4PdPt5", "space_group": "P4/mmm", "property": "plasma frequency and Fermi velocity", "method": {"name": "r²SCAN", "program": "The DFT code and BoltzTraP2 26.3.1", "known_error": "In our tests on 28 metals, its plasma frequencies missed the measured ones by 13% in the median and were mostly too high, most of all in the magnets Fe and FeSn, at 1.7 and 2.6 times the measured."}, "notes": ["BoltzTraP2 interpolated the bands from 9594 irreducible k-points. The sums over the Fermi surface are at 300 K, without spin–orbit coupling. The plasma frequency is Drude's, unscreened. All electrons are taken to have one mean free path λ, which isn't calculated. Correlations that make electrons heavier are left out.", "These are the figures of the magnetic order that is given, and can change much with that order."], "caution": "The crystal's structure or ground state is in some doubt; see the notes after the results.", "values": {"plasma_frequency_eV": 4.26, "rms_fermi_velocity_1e5_m_per_s": 3.73, "resistivity_times_mean_free_path_1e-16_ohm_m2": 11.2, "lowest_plasma_frequency_eV": 2.47, "highest_plasma_frequency_eV": 4.91, "resistivity_times_mean_free_path_along_best_axis_1e-16_ohm_m2": 8.62, "resistivity_times_mean_free_path_along_worst_axis_1e-16_ohm_m2": 28.7}, "structure": {"cell": {"a": 2.716, "c": 19.48}, "sites": [["V", "2g", 0, 0, 0.2023], ["V", "2g", 0, 0, 0.4006], ["Pd", "1a", 0, 0, 0], ["Pt", "1d", 0.5, 0.5, 0.5], ["Pt", "2h", 0.5, 0.5, 0.1081], ["Pt", "2h", 0.5, 0.5, 0.3014]], "relaxed_in": "r²SCAN", "starting_structure": "a calculated one from the Alexandria database"}, "ground_state": {"method": "r²SCAN", "program": "dft", "energy_above_hull_meV_per_atom": 37, "magnetic_order": "antiferromagnetic"}, "notes_on_the_results": {"notes": ["The plasma frequency is 4.91 eV in the ab plane and 2.47 along c, with a root mean square of 4.26. On their own k-mesh, these sums have 0.72 states per eV and atom at the Fermi level.", "The resistivity times λ is 8.62 × 10⁻¹⁶ Ω m² in the ab plane and 28.7 along c, with a harmonic mean of 11.2.", "The remaining notes are on the crystal's structure and ground state.", "Only some starts reach its moments, and DFT often gives such a metal moments that the real one lacks, so this one's may not be real."]}, "run_times": {"this_property": ["r²SCAN single point with band energies, 56 runs (20 atoms, 324 k-points, spin-polarised): from 43 s (bands at 40 k-points) to 3.5 min (bands at 320 k-points) on 16 vCPUs, summing to 1.8 h.", "BoltzTraP2, band interpolation and Boltzmann transport, 5 runs (20 atoms): from 7 s (36 bands, 40 irreducible k-points) to 27 s (36 bands, 1,235 irreducible k-points) on 4 vCPUs (AMD EPYC), summing to 69 s.", "BoltzTraP2, band interpolation and Boltzmann transport, 2 runs (20 atoms, 36 bands): 2.0 min (3,582 irreducible k-points) and 11 min (9,594 irreducible k-points) on 32 vCPUs (AMD EPYC).", "Together these used 36 vCPU-hours."]}}